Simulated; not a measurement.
{"material": "amorphous Al₀.₅Si₀.₅O₀.₃₉N₀.₉₁ on GaN", "family": "amorphous insulators on GaN and silicon carbide", "design": {"channel": "GaN", "host": "Si", "guest": "Al", "share": 0.5, "nitrogen": 0.7}, "what": "one cell of amorphous Al₀.₅Si₀.₅O₀.₃₉N₀.₉₁", "formula": "Al29N53O22Si29", "method": "Quenched from the melt with the learned potential PET-MAD, which also gave the vibrations, and relaxed with its cell in r²SCAN (our DFT code). The gap with vibrations is from one snapshot, so its difference from the gap at rest is noisy. A gap is at Γ. It passes over one filled level for every 20 anions, and up to as many empty ones that are spread over fewer than ten atoms. The optical permittivity is from r²SCAN in VASP.", "check_against_measurements": {"summary": "Barriers for holes were compared with 18 photoemission values from three groups, mostly of simple oxides on GaN. A change of insulator within one group's values was 0.63 eV off, against 1.03 eV for predicting no change, but among the metal oxides alone it was hardly better than predicting no change. Barriers for electrons failed the same check (1.6 eV off, no better than no change), and oxynitrides, the interface's own dipole and the other properties are unchecked.", "properties": {"barrier for holes": {"bar": "missed, with an error in a change of 0.63 eV, where 0.5 was allowed and predicting no change gives 1.03", "least_change_taken_as_resolved": "0.65 eV"}}, "failed": {"barrier for electrons": "an error in a change of 1.63 eV, against a bar of 0.50 and 1.60 for predicting no change"}}, "known_limit": "Against 12 measured cases on GaN and SiC, ten of this method's conduction edges were within about 0.8 eV, as often high as low. MgO's was about 3 eV too low, and that of an oxide of Al and Ti 1.5 eV too high. So a change in the barrier for electrons between insulators was no better than predicting none.", "caveats": ["By our own rule, a cell is partly crystallised if its cations' strongest Bragg peak is over half a perfect crystal's. Glassy ones have 0.15 to 0.4 of it, and some lie between.", "The hybrid's gaps of these glasses can miss those of real films by about 2 eV either way. Silica's is 9.9 eV against a measured 8.9 (Afanas'ev and Stesmans, 2000), and MgO's barriers on GaN are 2.3 eV for holes and 0.1 for electrons, against a measured 1.2 and 2.8 (Supardan and colleagues, 2019)."], "quench_ps": 13.8, "partly_crystallised": false, "density_g_cm3": 2.66, "optical_permittivity_zz": 3.358, "gap_ev": {"r2scan": 2.901, "hse06": 3.757, "dielectric_dependent_pbe0": 4.899, "dielectric_dependent_pbe0_with_vibrations": 4.611}, "cations": {"Al": {"anions_around": 3.897, "median_bond_angstrom": 1.857}, "Si": {"anions_around": 3.931, "median_bond_angstrom": 1.712}}, "largest_force_left_ev_angstrom": 0.028, "structure_from_learned_potential": {"lattice_angstrom": [[11.888, 0.0, 0.0], [0.0, 11.888, 0.0], [0.0, 0.0, 11.888]], "sites_fractional": [["Si", 0.4651, 0.2764, 0.9047], ["Al", 0.7045, 0.6704, 0.0743], ["Si", 0.6691, 0.0608, 0.0599], ["Si", 0.073, 0.6166, 0.846], ["N", 0.1487, 0.2036, 0.2398], ["Al", 0.279, 0.5596, 0.677], ["N", 0.9876, 0.9407, 0.208], ["Al", 0.8633, 0.1252, 0.4459], ["N", 0.3054, 0.372, 0.1768], ["Si", 0.1206, 0.1721, 0.11], ["O", 0.3875, 0.1676, 0.2117], ["Al", 0.226, 0.6804, 0.0588], ["O", 0.7319, 0.8327, 0.5422], ["O", 0.769, 0.4914, 0.2611], ["Si", 0.6299, 0.4777, 0.5706], ["O", 0.728, 0.3921, 0.5255], ["Al", 0.933, 0.9946, 0.0748], ["N", 0.2849, 0.4416, 0.5597], ["N", 0.3661, 0.5982, 0.0266], ["N", 0.4009, 0.7622, 0.2683], ["Al", 0.8813, 0.802, 0.8746], ["Al", 0.4311, 0.6674, 0.8998], ["N", 0.7658, 0.9198, 0.3028], ["Al", 0.7232, 0.8984, 0.6763], ["N", 0.1546, 0.8168, 0.0673], ["N", 0.6169, 0.3354, 0.2202], ["Al", 0.2908, 0.5032, 0.9263], ["O", 0.677, 0.5268, 0.0712], ["N", 0.0219, 0.7432, 0.8705], ["Si", 0.5856, 0.6555, 0.4791], ["N", 0.9499, 0.0023, 0.4423], ["N", 0.2874, 0.2539, 0.3961], ["Si", 0.0452, 0.6706, 0.6116], ["N", 0.5701, 0.6266, 0.8392], ["Al", 0.95, 0.4437, 0.99], ["O", 0.8775, 0.1376, 0.8016], ["N", 0.342, 0.6538, 0.5788], ["N", 0.0889, 0.2109, 0.822], ["Si", 0.8902, 0.5084, 0.7436], ["Si", 0.5219, 0.696, 0.2415], ["N", 0.5188, 0.5253, 0.4813], ["Al", 0.1273, 0.1526, 0.6825], ["Al", 0.5086, 0.8639, 0.0175], ["N", 0.4593, 0.247, 0.0391], ["Si", 0.2104, 0.2598, 0.8928], ["Si", 0.3701, 0.159, 0.717], ["Al", 0.2711, 0.1211, 0.3056], ["N", 0.5168, 0.5545, 0.2217], ["N", 0.2597, 0.1664, 0.6274], ["N", 0.7349, 0.1401, 0.3724], ["Al", 0.3283, 0.2779, 0.54], ["Si", 0.5809, 0.2653, 0.6958], ["Al", 0.143, 0.8894, 0.2138], ["N", 0.4636, 0.2253, 0.6256], ["Al", 0.9384, 0.2796, 0.82], ["Si", 0.6643, 0.0295, 0.3102], ["Al", 0.7311, 0.242, 0.2576], ["N", 0.7158, 0.2176, 0.6596], ["Al", 0.5251, 0.2228, 0.1762], ["O", 0.5246, 0.7733, 0.5296], ["O", 0.1785, 0.607, 0.931], ["Si", 0.7058, 0.6643, 0.8285], ["N", 0.8167, 0.6903, 0.173], ["N", 0.6615, 0.0108, 0.7584], ["Al", 0.2666, 0.6908, 0.3023], ["N", 0.9778, 0.498, 0.1267], ["N", 0.9201, 0.613, 0.649], ["Al", 0.1482, 0.8921, 0.703], ["O", 0.7618, 0.7206, 0.9471], ["N", 0.802, 0.0815, 0.0322], ["Al", 0.9714, 0.9495, 0.5838], ["Al", 0.3664, 0.5158, 0.1637], ["N", 0.1239, 0.4256, 0.3244], ["Si", 0.7686, 0.1006, 0.7219], ["Al", 0.3878, 0.9109, 0.3344], ["N", 0.0845, 0.6196, 0.4855], ["N", 0.5457, 0.9667, 0.3603], ["N", 0.0063, 0.1305, 0.0456], ["Si", 0.0372, 0.7051, 0.3774], ["N", 0.5753, 0.9961, 0.9769], ["N", 0.8893, 0.3114, 0.9612], ["N", 0.7722, 0.7744, 0.7532], ["N", 0.056, 0.022, 0.6916], ["Si", 0.8736, 0.565, 0.207], ["O", 0.9138, 0.7802, 0.3777], ["N", 0.9822, 0.5099, 0.8565], ["O", 0.9861, 0.5988, 0.2946], ["N", 0.5649, 0.2019, 0.8314], ["N", 0.2086, 0.5928, 0.1853], ["O", 0.5004, 0.4094, 0.9006], ["Si", 0.5507, 0.0547, 0.8389], ["Al", 0.6171, 0.8585, 0.4383], ["N", 0.3703, 0.5474, 0.7993], ["N", 0.6862, 0.6099, 0.5682], ["Si", 0.2187, 0.3232, 0.2905], ["Si", 0.811, 0.3104, 0.5998], ["Si", 0.8805, 0.2064, 0.0562], ["O", 0.854, 0.2513, 0.1813], ["N", 0.1903, 0.9185, 0.8546], ["O", 0.8321, 0.0013, 0.6421], ["Si", 0.6394, 0.473, 0.1944], ["Si", 0.3342, 0.909, 0.8237], ["O", 0.5793, 0.7621, 0.1111], ["O", 0.306, 0.5633, 0.3791], ["N", 0.4141, 0.0293, 0.7908], ["N", 0.228, 0.197, 0.0241], ["O", 0.1363, 0.6121, 0.7145], ["N", 0.3407, 0.248, 0.8314], ["Si", 0.0958, 0.8505, 0.9424], ["N", 0.9646, 0.9312, 0.9334], ["Si", 0.3774, 0.5439, 0.4978], ["Si", 0.9136, 0.928, 0.3274], ["N", 0.2662, 0.9769, 0.26], ["Al", 0.797, 0.6998, 0.6135], ["Al", 0.0085, 0.0587, 0.8431], ["O", 0.7689, 0.548, 0.7971], ["N", 0.4124, 0.821, 0.9094], ["Si", 0.5131, 0.4977, 0.7966], ["N", 0.5791, 0.4182, 0.6932], ["N", 0.0431, 0.813, 0.6178], ["Al", 0.3741, 0.7997, 0.5686], ["O", 0.3407, 0.8952, 0.4709], ["Al", 0.7738, 0.7653, 0.2953], ["N", 0.6292, 0.7195, 0.3505], ["Al", 0.1752, 0.4983, 0.4491], ["Si", 0.3359, 0.2496, 0.108], ["N", 0.6281, 0.1044, 0.1853], ["N", 0.8873, 0.3718, 0.7043], ["N", 0.1411, 0.7761, 0.3222], ["O", 0.9008, 0.2375, 0.5279], ["O", 0.1976, 0.3923, 0.9217], ["O", 0.3027, 0.855, 0.6941], ["Si", 0.0889, 0.5189, 0.2209]]}, "structure_after_r2scan": {"lattice_angstrom": [[11.582, 0.035, -0.187], [0.035, 11.917, 0.19], [-0.187, 0.19, 12.178]], "sites_fractional": [["Si", 0.4693, 0.2744, 0.9074], ["Al", 0.7034, 0.6717, 0.0715], ["Si", 0.6658, 0.0631, 0.0605], ["Si", 0.0713, 0.6197, 0.8433], ["N", 0.1512, 0.2099, 0.2375], ["Al", 0.2774, 0.554, 0.6781], ["N", 0.9836, 0.9389, 0.2088], ["Al", 0.8593, 0.1242, 0.4552], ["N", 0.3063, 0.3743, 0.176], ["Si", 0.1264, 0.1649, 0.1151], ["O", 0.3915, 0.1714, 0.2132], ["Al", 0.2303, 0.6796, 0.0563], ["O", 0.7324, 0.8352, 0.544], ["O", 0.776, 0.4942, 0.2628], ["Si", 0.6297, 0.4795, 0.5734], ["O", 0.7284, 0.394, 0.5302], ["Al", 0.9321, 0.992, 0.0735], ["N", 0.2821, 0.4418, 0.5607], ["N", 0.3703, 0.5946, 0.0229], ["N", 0.4025, 0.7657, 0.2629], ["Al", 0.878, 0.8042, 0.8745], ["Al", 0.4299, 0.6634, 0.8964], ["N", 0.762, 0.9203, 0.3048], ["Al", 0.7183, 0.9002, 0.6735], ["N", 0.1578, 0.8162, 0.0662], ["N", 0.6224, 0.3373, 0.2206], ["Al", 0.2879, 0.5002, 0.9277], ["O", 0.6811, 0.5278, 0.0735], ["N", 0.0216, 0.7469, 0.8652], ["Si", 0.586, 0.6551, 0.4753], ["N", 0.9491, 0.0028, 0.4412], ["N", 0.2934, 0.2526, 0.396], ["Si", 0.0437, 0.6697, 0.6098], ["N", 0.5678, 0.6253, 0.8346], ["Al", 0.9536, 0.4434, 0.9912], ["O", 0.8756, 0.133, 0.8032], ["N", 0.3455, 0.6516, 0.5873], ["N", 0.0881, 0.2025, 0.8248], ["Si", 0.8906, 0.5066, 0.7463], ["Si", 0.5246, 0.6969, 0.2409], ["N", 0.5175, 0.5254, 0.4801], ["Al", 0.1161, 0.1532, 0.683], ["Al", 0.5052, 0.8623, 0.016], ["N", 0.4612, 0.2525, 0.041], ["Si", 0.2098, 0.2552, 0.8967], ["Si", 0.3639, 0.1629, 0.7204], ["Al", 0.275, 0.1237, 0.306], ["N", 0.5206, 0.5566, 0.2214], ["N", 0.2496, 0.1746, 0.6301], ["N", 0.7334, 0.1413, 0.3714], ["Al", 0.3257, 0.2775, 0.5395], ["Si", 0.5784, 0.2679, 0.7013], ["Al", 0.1422, 0.8887, 0.212], ["N", 0.4583, 0.2285, 0.6327], ["Al", 0.937, 0.2744, 0.8262], ["Si", 0.6615, 0.0324, 0.309], ["Al", 0.7393, 0.2408, 0.2553], ["N", 0.7122, 0.219, 0.6625], ["Al", 0.5291, 0.2269, 0.1769], ["O", 0.5226, 0.772, 0.5179], ["O", 0.1771, 0.6077, 0.9326], ["Si", 0.7054, 0.6639, 0.8268], ["N", 0.8167, 0.6955, 0.1712], ["N", 0.66, 0.0071, 0.7606], ["Al", 0.2706, 0.6897, 0.2966], ["N", 0.9796, 0.5034, 0.1239], ["N", 0.92, 0.6122, 0.6533], ["Al", 0.1434, 0.8887, 0.7044], ["O", 0.7595, 0.7199, 0.9445], ["N", 0.7997, 0.084, 0.0307], ["Al", 0.9673, 0.9486, 0.5812], ["Al", 0.371, 0.5158, 0.1592], ["N", 0.128, 0.428, 0.3234], ["Si", 0.7653, 0.0992, 0.7218], ["Al", 0.3849, 0.9103, 0.3318], ["N", 0.0788, 0.6188, 0.4869], ["N", 0.5417, 0.9685, 0.3573], ["N", 0.0097, 0.1248, 0.0503], ["Si", 0.0393, 0.7046, 0.3753], ["N", 0.5715, 0.9961, 0.9782], ["N", 0.8938, 0.3103, 0.9627], ["N", 0.7692, 0.7747, 0.7521], ["N", 0.0497, 0.0189, 0.6918], ["Si", 0.8766, 0.5691, 0.2033], ["O", 0.9152, 0.7808, 0.3751], ["N", 0.9834, 0.5106, 0.8587], ["O", 0.9916, 0.6007, 0.2901], ["N", 0.5684, 0.1995, 0.8357], ["N", 0.2167, 0.5937, 0.1833], ["O", 0.5128, 0.404, 0.8973], ["Si", 0.551, 0.0534, 0.8399], ["Al", 0.621, 0.8585, 0.4319], ["N", 0.3667, 0.5408, 0.8027], ["N", 0.6867, 0.6107, 0.5696], ["Si", 0.2229, 0.3251, 0.2904], ["Si", 0.8117, 0.3095, 0.6061], ["Si", 0.8839, 0.204, 0.0572], ["O", 0.8602, 0.2488, 0.1778], ["N", 0.1892, 0.9168, 0.8517], ["O", 0.8239, 0.0075, 0.6353], ["Si", 0.6442, 0.4742, 0.1959], ["Si", 0.3344, 0.9081, 0.8189], ["O", 0.5794, 0.7625, 0.1102], ["O", 0.3011, 0.5718, 0.388], ["N", 0.4112, 0.0302, 0.7896], ["N", 0.2299, 0.1949, 0.0278], ["O", 0.137, 0.6135, 0.7163], ["N", 0.3402, 0.2454, 0.8354], ["Si", 0.0967, 0.8493, 0.9416], ["N", 0.962, 0.9299, 0.9356], ["Si", 0.3754, 0.5464, 0.5038], ["Si", 0.9134, 0.9312, 0.3276], ["N", 0.2618, 0.983, 0.2562], ["Al", 0.7956, 0.703, 0.6168], ["Al", 0.0108, 0.0518, 0.8415], ["O", 0.7681, 0.5479, 0.7974], ["N", 0.4139, 0.817, 0.9047], ["Si", 0.5134, 0.4956, 0.7964], ["N", 0.5776, 0.4202, 0.6936], ["N", 0.0404, 0.8116, 0.615], ["Al", 0.3701, 0.7983, 0.5664], ["O", 0.3346, 0.8905, 0.4642], ["Al", 0.7755, 0.7667, 0.291], ["N", 0.633, 0.7188, 0.3499], ["Al", 0.1714, 0.4984, 0.449], ["Si", 0.3366, 0.2537, 0.1091], ["N", 0.631, 0.1063, 0.1829], ["N", 0.8893, 0.3703, 0.7092], ["N", 0.1442, 0.7732, 0.3186], ["O", 0.9012, 0.232, 0.5398], ["O", 0.1949, 0.3876, 0.9239], ["O", 0.3016, 0.8562, 0.6918], ["Si", 0.0943, 0.5216, 0.2186]]}, "run_times": ["r²SCAN and HSE06 on the channel's crystal in our DFT code (4 atoms): 11 s on 16 vCPUs (Intel Xeon).", "melt, quench and vibrations of the glass with PET-MAD, 6 runs (133 atoms): 2,702 to 4,675 s each on 4 vCPUs (AMD EPYC).", "r²SCAN relaxation of the glass in our DFT code, 6 runs (133 atoms): 99 to 335 s each on 16 vCPUs (AMD EPYC, Intel Xeon).", "levels of the glass in our DFT code, once with HSE06 and twice with dielectric-dependent PBE0, 6 runs (133 atoms): 157 to 650 s each on 16 vCPUs (AMD EPYC, Intel Xeon).", "melt and quench of the insulator on the channel with PET-MAD, 10 runs (317 atoms): 841 to 2,036 s each on 16 vCPUs (AMD EPYC).", "r²SCAN relaxation of the stack in our DFT code, 10 runs (407 atoms): 365 to 685 s each on 16 vCPUs (AMD EPYC, Intel Xeon)."]}